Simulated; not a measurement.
{"series": "Core levels of the products of the adsorption of the methylchlorosilanes on bare GaN(10-10)", "what_changes": "the number of Cl", "about": "These values are gathered from the members' own records, and the series may have further members that aren't given here. A pair of members is compared in the methods that have both. The methods disagree on it if two put it in opposite orders, each by more than any stated margin, and it's otherwise too close to tell if one is within that margin. Signs are counted likewise. A percentage is null where the mean size is within the margin. Agreement between methods doesn't show that they're right.", "quantities": [{"quantity": "Si 2p3/2 binding energy from the clean face's vacuum level, in eV", "methods_and_checks": ["Plane-wave PAW DFT in VASP 6.6.1, as the difference of total energies with and without a core hole, corrected on a surface for the hole's periodic images. Each functional takes the same structure, which r²SCAN+rVV10 in our DFT code relaxed, mostly from a learned potential's proposal. Each element's binding energies are tied to one measured line, so the functionals' agreement on their size shows little, and it's their changes between members that test them. The runs have a frozen core, and on our test molecules r²SCAN's 2p shifts of Al, Si, P and S were on average 6 to 7% larger than all-electron PySCF's, by up to 0.6 eV, and some metals' were off by as large a share or more. A small shift whose initial- and final-state parts nearly cancel can be off by a larger one. A member with unlike atoms of an element gives the sort that its note names. Unless the quantity names an element, that atom can be of another element from one member to the next, as the one that binds comes first. Outside metals each face has its own zero, its vacuum level, so a change of binding energy between faces includes that of their potentials, and spectra wouldn't show it as it stands. Members can differ in their site and coverage, and their own records have the known errors."], "members": [{"member": "SiMe3Cl", "note": "2p3/2 of Si in C2H6ClSi, bonded to 2 C and Cl, and to N of the surface; its sort is unchecked against measurements", "r²SCAN": 106.74, "HSE06": 106.77, "PBEsol": 106.68}, {"member": "SiCl4", "note": "2p3/2 of Si in Cl3Si, bonded to 3 Cl, and to N of the surface; its sort is unchecked against measurements", "r²SCAN": 108.26, "HSE06": 108.32, "PBEsol": 108.07}], "agreement": {"margin": 0.1, "all methods": {"on_each_member's_sign": {"agree": 2, "disagree": 0}, "on_each_pair's_order": {"agree": 1, "disagree": 0}}, "HSE06 against r²SCAN": {"on_each_member's_sign": {"agree": 2, "disagree": 0}, "on_each_pair's_order": {"agree": 1, "disagree": 0}, "mean_difference": 0.045, "mean_absolute_difference_as_percent_of_the_mean_size": 0.0, "mean_absolute_difference_in_changes_between_members_as_percent_of_their_mean_size": 2.0}, "PBEsol against r²SCAN": {"on_each_member's_sign": {"agree": 2, "disagree": 0}, "on_each_pair's_order": {"agree": 1, "disagree": 0}, "mean_difference": -0.125, "mean_absolute_difference_as_percent_of_the_mean_size": 0.1, "mean_absolute_difference_in_changes_between_members_as_percent_of_their_mean_size": 8.6}}}, {"quantity": "shift of the named atom's line from the free molecule's, in eV", "methods_and_checks": ["Plane-wave PAW DFT in VASP 6.6.1, as the difference of total energies with and without a core hole, corrected on a surface for the hole's periodic images. Each functional takes the same structure, which r²SCAN+rVV10 in our DFT code relaxed, mostly from a learned potential's proposal. Each element's binding energies are tied to one measured line, so the functionals' agreement on their size shows little, and it's their changes between members that test them. The runs have a frozen core, and on our test molecules r²SCAN's 2p shifts of Al, Si, P and S were on average 6 to 7% larger than all-electron PySCF's, by up to 0.6 eV, and some metals' were off by as large a share or more. A small shift whose initial- and final-state parts nearly cancel can be off by a larger one. A member with unlike atoms of an element gives the sort that its note names. Unless the quantity names an element, that atom can be of another element from one member to the next, as the one that binds comes first. Outside metals each face has its own zero, its vacuum level, so a change of binding energy between faces includes that of their potentials, and spectra wouldn't show it as it stands. Members can differ in their site and coverage, and their own records have the known errors."], "members": [{"member": "SiMe3Cl", "note": "2p3/2 of Si in C2H6ClSi, bonded to 2 C and Cl, and to N of the surface; counted from free SiMe3Cl's Si bonded to 3 C and Cl; its sort is unchecked against measurements", "r²SCAN": -0.17, "HSE06": -0.18, "PBEsol": -0.21}, {"member": "SiCl4", "note": "2p3/2 of Si in Cl3Si, bonded to 3 Cl, and to N of the surface; counted from free SiCl4's Si bonded to 4 Cl; its sort is unchecked against measurements", "r²SCAN": -1.94, "HSE06": -1.96, "PBEsol": -1.91}], "agreement": {"margin": 0.1, "all methods": {"on_each_member's_sign": {"agree": 2, "disagree": 0}, "on_each_pair's_order": {"agree": 1, "disagree": 0}}, "HSE06 against r²SCAN": {"on_each_member's_sign": {"agree": 2, "disagree": 0}, "on_each_pair's_order": {"agree": 1, "disagree": 0}, "mean_difference": -0.015, "mean_absolute_difference_as_percent_of_the_mean_size": 1.4, "mean_absolute_difference_in_changes_between_members_as_percent_of_their_mean_size": 0.6}, "PBEsol against r²SCAN": {"on_each_member's_sign": {"agree": 2, "disagree": 0}, "on_each_pair's_order": {"agree": 1, "disagree": 0}, "mean_difference": -0.005, "mean_absolute_difference_as_percent_of_the_mean_size": 3.3, "mean_absolute_difference_in_changes_between_members_as_percent_of_their_mean_size": 4.0}}}, {"quantity": "Cl 2p3/2 binding energy from the clean face's vacuum level, in eV", "methods_and_checks": ["Plane-wave PAW DFT in VASP 6.6.1, as the difference of total energies with and without a core hole, corrected on a surface for the hole's periodic images. Each functional takes the same structure, which r²SCAN+rVV10 in our DFT code relaxed, mostly from a learned potential's proposal. Each element's binding energies are tied to one measured line, so the functionals' agreement on their size shows little, and it's their changes between members that test them. The runs have a frozen core, and on our test molecules r²SCAN's 2p shifts of Al, Si, P and S were on average 6 to 7% larger than all-electron PySCF's, by up to 0.6 eV, and some metals' were off by as large a share or more. A small shift whose initial- and final-state parts nearly cancel can be off by a larger one. A member with unlike atoms of an element gives the sort that its note names. Unless the quantity names an element, that atom can be of another element from one member to the next, as the one that binds comes first. Outside metals each face has its own zero, its vacuum level, so a change of binding energy between faces includes that of their potentials, and spectra wouldn't show it as it stands. Members can differ in their site and coverage, and their own records have the known errors."], "members": [{"member": "SiMe3Cl", "note": "2p3/2 of Cl in C2H6ClSi, bonded to Si, and to Ga of the surface; its sort is unchecked against measurements", "r²SCAN": 205.26, "HSE06": 205.22, "PBEsol": 205.22}, {"member": "SiCl4", "note": "2p3/2 of Cl in Cl3Si, bonded to Si, and to Ga of the surface; its sort is unchecked against measurements", "r²SCAN": 205.43, "HSE06": 205.4, "PBEsol": 205.39}], "agreement": {"margin": 0.1, "all methods": {"on_each_member's_sign": {"agree": 2, "disagree": 0}, "on_each_pair's_order": {"agree": 1, "disagree": 0}}, "HSE06 against r²SCAN": {"on_each_member's_sign": {"agree": 2, "disagree": 0}, "on_each_pair's_order": {"agree": 1, "disagree": 0}, "mean_difference": -0.035, "mean_absolute_difference_as_percent_of_the_mean_size": 0.0, "mean_absolute_difference_in_changes_between_members_as_percent_of_their_mean_size": 5.9}, "PBEsol against r²SCAN": {"on_each_member's_sign": {"agree": 2, "disagree": 0}, "on_each_pair's_order": {"agree": 1, "disagree": 0}, "mean_difference": -0.04, "mean_absolute_difference_as_percent_of_the_mean_size": 0.0, "mean_absolute_difference_in_changes_between_members_as_percent_of_their_mean_size": 0.0}}}, {"quantity": "shift from the substrate's own line, of a surface atom that the species has changed, in eV", "methods_and_checks": ["Plane-wave PAW DFT in VASP 6.6.1, as the difference of total energies with and without a core hole, corrected on a surface for the hole's periodic images. Each functional takes the same structure, which r²SCAN+rVV10 in our DFT code relaxed, mostly from a learned potential's proposal. Each element's binding energies are tied to one measured line, so the functionals' agreement on their size shows little, and it's their changes between members that test them. The runs have a frozen core, and on our test molecules r²SCAN's 2p shifts of Al, Si, P and S were on average 6 to 7% larger than all-electron PySCF's, by up to 0.6 eV, and some metals' were off by as large a share or more. A small shift whose initial- and final-state parts nearly cancel can be off by a larger one. A member with unlike atoms of an element gives the sort that its note names. Unless the quantity names an element, that atom can be of another element from one member to the next, as the one that binds comes first. Outside metals each face has its own zero, its vacuum level, so a change of binding energy between faces includes that of their potentials, and spectra wouldn't show it as it stands. Members can differ in their site and coverage, and their own records have the known errors."], "members": [{"member": "SiMe3Cl", "note": "2p3/2 of surface Ga bonded to 3 N, and to C of the species; its sort is unchecked against measurements", "r²SCAN": 0.39, "HSE06": 0.41, "PBEsol": 0.37}, {"member": "SiCl4", "note": "2p3/2 of surface Ga bonded to 3 N, and to Cl of the species; its sort is unchecked against measurements", "r²SCAN": 0.43, "HSE06": 0.46, "PBEsol": 0.4}], "agreement": {"margin": 0.1, "all methods": {"on_each_member's_sign": {"agree": 2, "disagree": 0}, "on_each_pair's_order": {"agree": 0, "disagree": 0, "too_close_to_tell": 1}}, "HSE06 against r²SCAN": {"on_each_member's_sign": {"agree": 2, "disagree": 0}, "on_each_pair's_order": {"agree": 0, "disagree": 0, "too_close_to_tell": 1}, "mean_difference": 0.025, "mean_absolute_difference_as_percent_of_the_mean_size": 6.1, "mean_absolute_difference_in_changes_between_members_as_percent_of_their_mean_size": null}, "PBEsol against r²SCAN": {"on_each_member's_sign": {"agree": 2, "disagree": 0}, "on_each_pair's_order": {"agree": 0, "disagree": 0, "too_close_to_tell": 1}, "mean_difference": -0.025, "mean_absolute_difference_as_percent_of_the_mean_size": 6.1, "mean_absolute_difference_in_changes_between_members_as_percent_of_their_mean_size": null}}}]}